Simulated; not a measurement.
{"formula": "MoO3", "space_group": "Pna2_1", "property": "relaxed structure and formation energy", "method": {"name": "r²SCAN", "program": "dft", "known_error": "On oxides and halides in our tests, it missed measured formation enthalpies by 0.07 eV per atom and volumes by 1% on average. Its competing phases and elements may have used any of our builds. Put on one zero, their energies agreed within 0.13 meV per atom in nine of ten, but about one magnetic run in fifty ended in another state."}, "notes": ["The hull is built from a list of measured and predicted phases of these elements, in the same method. Most of those were relaxed by a learned potential and then loosely by DFT, which in a few left the potential's cell as it was.", "In our tests the cohesive energies of 22 transition metals missed by 0.4 eV per atom on average, and a compound carries its elements' errors in proportion.", "A label such as O1 counts that element's sites, in the structure's order.", "The formation energy is relative to bcc Mo and O₂ molecules.", "The gap in r²SCAN is typically 20 to 30% too narrow, by our tests."], "structure": {"cell": {"a": 5.587, "b": 5.423, "c": 7.163}, "sites": [["Mo", "4a", 0.0834, 0.006, 0], ["O", "4a", 0.0083, 0.9309, 0.2479], ["O", "4a", 0.1987, 0.2867, 0.4594], ["O", "4a", 0.2488, 0.271, 0.0362]], "relaxed_in": "r²SCAN", "before_relaxation": {"source": "a calculated one from the Materials Project", "space_group": "Pc", "cell": {"a": 7.145, "b": 5.405, "c": 5.602, "beta": 90.44}, "sites": [["Mo", "2a", 0, 0.245, 0], ["Mo", "2a", 0.5001, 0.2517, 0.1651], ["O", "2a", 0.0395, 0.0176, 0.333], ["O", "2a", 0.248, 0.3261, 0.0778], ["O", "2a", 0.4569, 0.0161, 0.3645], ["O", "2a", 0.5395, 0.4981, 0.8494], ["O", "2a", 0.7486, 0.1761, 0.0891], ["O", "2a", 0.9566, 0.4657, 0.7849]]}}, "values": {"formation_energy_eV_per_atom": -2.069, "energy_above_hull_meV_per_atom": 0, "cohesive_energy_eV_per_atom": 5.61, "band_gap_eV": 2.19, "gap_is_direct": false, "least_direct_gap_eV": 2.24, "density_g_per_cm3": 4.41, "volume_Å3_per_atom": 13.57, "magnetic_order": "none", "dimensions_of_bonding": 3, "is_polar": true, "nearest_neighbours_Å": {"Mo–O": 1.73}, "neighbours": {"Mo": "6 O (4 at 1.73 to 1.91 and 2 at 2.24 to 2.26 Å) [MoO₆ octahedron, uneven bonds, angles 78 to 103°]", "O1": "2 Mo at 1.87 and 1.91 Å (157° apart)", "O2": "2 Mo at 1.73 and 2.26 Å (163° apart)", "O3": "2 Mo at 1.73 and 2.24 Å (151° apart)"}, "shortest_distances_of_other_pairs_Å": {"Mo–Mo": 3.7}, "lowest_mixture_of_other_formulas": [{"formula": "Mo9O26", "space_group": "P2/c", "share_of_atoms": 0.972, "formation_energy_eV_per_atom": -2.093, "structure_is_from": "the Materials Project"}, {"formula": "O2", "space_group": "C2/m", "share_of_atoms": 0.028, "formation_energy_eV_per_atom": -0.028, "structure_is_from": "the Materials Project"}], "energy_above_that_mixture_meV_per_atom": -33}, "measured": ["Measured on MoO3 (Pnma): band gap 2.8 eV (powder, diffuse reflectance).", "Measured on MoO3 (α): band gap 3.0 eV (approximate, reported values vary from 2.7 to 3.2 eV).", "Measured on MoO3 (orthorhombic, Pnma): cohesive energy 2136 kJ/mol, or 5.535 eV per atom (atomization energy at 0 K).", "Measured on MoO3 (orthorhombic, Pnma): cohesive energy 5.535 eV per atom (atomization energy at 0 K).", "Measured on MoO3 (orthorhombic, Pnma): cohesive energy 2136 kJ/mol (atomization energy at 0 K).", "Measured on MoO3 (Pnma): density 4.7 g/cm³ (298 K).", "Measured on MoO3 (rhombic, Pnma): density 4.7 g/cm³.", "Measured on MoO3 (molybdite, Pnma): formation enthalpy -745.2 kJ/mol (298 K).", "Measured on MoO3 (orthorhombic, Pnma): formation enthalpy -745 kJ/mol (298 K).", "Measured on MoO3 (Pnma): optical gap 3.05 eV (approximate).", "Measured on MoO3 (orthorhombic alpha-MoO3, Pnma): smallest direct gap 3.2 eV (nanostructure, diffuse reflectance spectroscopy).", "Measured on MoO3 (Pnma): volume 12.69 Å³/atom (diffraction).", "Measured on MoO3 (Pnma): volume 12.68 Å³/atom (293 K, diffraction)."], "notes_on_the_results": {"notes": ["DFT reaches this structure both by itself and after a learned potential has taken the relaxation's first steps. No distortion of lower symmetry was looked for, except any that an order of spins or orbitals brings, so the crystal may be unstable against one.", "The crystal's relaxation began in space group Pc with 16 atoms in the primitive cell, and ended within 0.03 Å of the higher symmetry of space group Pna2_1.", "Through its 6 O, Mo shares corners with 6 Mo (Mo–O–Mo 151 to 163°).", "Another structure of this formula, one from the Materials Project in space group P2_1/c, is level with the crystal, and has nearly the same volume.", "Another structure of this formula, a measured one (COD 9014987) in space group Pnma, lies 28 meV per atom above the crystal.", "No moments survive from a start with parallel spins.", "The band gap is indirect, from Γ to a point near k = (0.5, 0.5, 0.12). The least direct gap lies at a point near k = (0.5, 0.5, 0.12). Here k is in the reciprocal axes of the conventional cell."]}, "run_times": {"relaxation_and_ground_state": ["The learned potential PET-MAD, first guess at the structure, which DFT may not use (16 atoms): 18 s on 4 vCPUs (AMD EPYC).", "r²SCAN single point, 3 runs (16 atoms): from 17 s (48 k-points, spin-polarised) to 23 s (200 k-points) on 4 vCPUs (AMD EPYC), summing to 60 s.", "r²SCAN relaxation (16 atoms, 48 k-points, 8 steps): 9 s on 16 vCPUs (AMD EPYC).", "r²SCAN relaxation (16 atoms, 36 k-points, 6 steps): 19 s on 4 vCPUs (AMD EPYC).", "r²SCAN single point with band energies (16 atoms, 48 k-points, bands at 73 k-points): 10 s on 16 vCPUs (AMD EPYC).", "r²SCAN single point with band energies (16 atoms, 48 k-points, bands at 31 k-points): 16 s on 4 vCPUs (AMD EPYC).", "Together these used 13 vCPU-minutes."]}}